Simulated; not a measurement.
{"formula": "Li2YAsO", "space_group": "P4/mmm", "property": "Bader charges", "method": {"name": "r²SCAN, with Bader's analysis of the density", "program": "our DFT code", "known_error": "In our tests on over 100 crystals, our DFT code's and VASP's mean charges of an element differed by 0.01 e in the median, and by about 0.3 e at most, in perchlorates, where our DFT code's match a calculation with all the electrons."}, "notes": ["A Bader charge is not an oxidation state: in a salt it's usually smaller, and in an alloy it also counts how the atoms share the space.", "Our own script averages the atoms' charges, and gives any maximum of the density on a bond between two like atoms of a non-metal or metalloid to those atoms."], "caution": "The crystal's structure or ground state is in some doubt; see the notes after the results.", "values": {"mean_charges_e": {"Li": 0.88, "Y": 1.89, "As": -2.02, "O": -1.64}, "mean_basin_volumes_Å3": {"Li": 3.5, "Y": 14.2, "As": 38.2, "O": 16.9}}, "structure": {"cell": {"a": 4.092, "c": 4.559}, "sites": [["Li", "2e", 0, 0.5, 0.5], ["Y", "1a", 0, 0, 0], ["As", "1c", 0.5, 0.5, 0], ["O", "1b", 0, 0, 0.5]], "relaxed_in": "r²SCAN", "starting_structure": "a calculated one from the Alexandria database"}, "ground_state": {"method": "r²SCAN", "program": "our DFT code", "energy_above_hull_meV_per_atom": 36, "magnetic_order": "none"}, "notes_on_the_results": {"notes": ["The remaining notes are on the crystal's structure and ground state.", "In r²SCAN, a gap as narrow as this crystal's is often half the real one, or less."]}, "run_times": {"this_property": ["Our DFT code, r²SCAN single point with Bader charges (5 atoms, 490 k-points): 11 s on 4 vCPUs (Intel Xeon)."]}}